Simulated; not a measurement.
{"formula": "Cu2ZnO4", "space_group": "P-1", "property": "band gap", "method": {"name": "HSE06, without phonons or spin–orbit coupling, but for the values that name the coupling", "program": "dft", "known_error": "In our one test on a compound with trivalent Cu, Ag or Au, the mixed-valent AgO, HSE06's gap was a few tenths of an eV narrower than the measured one, though it often overstates other metals' gaps between d levels."}, "notes": ["If this gap lies between the filled and the empty d levels of Cu, HSE06 may overstate it, since in pyrite it sets such levels over 1 eV farther apart than GW does (Zhang and Jiang, 2021, Front. Chem. 9, 747972).", "HSE06's band edges were sought on its k-mesh, at points where the ground state's bands lie at or near their edges, and where its own levels pointed to a narrower gap. So a place that symmetry doesn't fix is usually taken from those bands, and is only rough.", "Coordinates of k are in the reciprocal axes of the conventional cell."], "caution": "The crystal's structure or ground state is in some doubt; see the notes after the results.", "structure": {"cell": {"a": 3.2, "b": 9.087, "c": 10.003, "alpha": 88, "beta": 81.36, "gamma": 82.41}, "sites": [["Cu", "2i", -0.0051, 0.0729, 0.1163], ["Cu", "2i", 0.1669, 0.5657, 0.882], ["Cu", "2i", 0.1671, 0.4264, 0.6083], ["Cu", "2i", 0.2435, 0.0637, 0.6118], ["Zn", "2i", 0.3819, 0.7352, 0.1692], ["Zn", "2i", 0.226, 0.2322, 0.3409], ["O", "2i", 0.215, 0.7481, 0.7985], ["O", "2i", 0.1045, 0.6148, 0.5333], ["O", "2i", 0.1108, 0.3786, 0.9507], ["O", "2i", 0.2067, 0.8923, 0.0435], ["O", "2i", 0.1852, 1.011, 0.2718], ["O", "2i", 0.1659, 0.243, 0.6974], ["O", "2i", 0.3806, 0.8802, 0.5331], ["O", "2i", 0.4831, 0.4788, 0.7344]], "relaxed_in": "r²SCAN", "starting_structure": "a calculated one from the Alexandria database"}, "values": {"band_gap_eV": 1.77, "gap_type": "indirect", "valence_top_at": "zone-boundary point k = (0, 0, 0.5)", "conduction_bottom_at": "near k = (0.21, 0.06, 0.07)", "least_direct_gap_eV": 1.94, "least_direct_gap_at": "near k = (0.11, 0, 0)", "band_gap_with_spin_orbit_eV": 1.77}, "ground_state": {"method": "r²SCAN", "program": "dft", "energy_above_hull_meV_per_atom": 43, "band_gap_eV": 0.39, "magnetic_order": "none"}, "notes_on_the_results": {"notes": ["Spin–orbit coupling doesn't change the gap in r²SCAN on this structure, and so is taken not to change HSE06's.", "In hindsight, the test on AgO probably shows no error of HSE06's.", "The remaining notes are on the crystal's structure and ground state.", "The crystal's relaxation moved far from the starting structure.", "The crystal lies 43 meV per atom above another structure of this formula, one from the Materials Project in space group Fd-3m."]}, "run_times": {"this_property": ["HSE06 single point with band energies (28 atoms, 72 k-points, bands at 6 k-points): 64 s on 32 vCPUs (AMD EPYC).", "r²SCAN+SOC single point with band energies (28 atoms, 56 k-points, with a search for the band edges over many further k-points): 48 s on 16 vCPUs (AMD EPYC).", "Together these used 47 vCPU-minutes.", "Of these, the runs added for a study of the band edges with spin–orbit coupling (methods run: r²SCAN+SOC) used 13 vCPU-minutes.", "A calculation may also rest on runs that weren't added for it."]}}